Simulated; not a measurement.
{"formula": "BaYMn2O5", "space_group": "P4/mmm", "property": "phonon spectrum", "method": {"name": "harmonic phonons by finite displacements in r²SCAN+U", "program": "Our DFT code for the forces and phonopy 4.13 for the interpolation, with our own scripts for the force constants and sums", "known_error": "In our tests of r²SCAN, 11 of 136 crystals with a measured structure had an imaginary mode, and in 7 crystals whose lowest mode was at 20i to 73i cm⁻¹, VASP's lay within 9 cm⁻¹ of it."}, "notes": ["The force constants are from frozen waves at 6 distinct wavevectors, on a superlattice that is at least 7 Å across.", "The electrons are smeared by 0.15 eV, which weakens any anomaly that comes from the Fermi surface.", "The zone's boundary is listed only where a wave doubles the cell.", "r²SCAN can invent an imaginary mode in a magnetic metal: in our test it gave a stable ferromagnet (hcp Co) a large one, in two programs.", "The k-points can move a metal's low modes far: in our tests a denser mesh raised one by half in one metal, and made a large imaginary one real in another.", "The dispersion's lines are in the reciprocal axes of the conventional cell, and run from Γ up to the wave that doubles the primitive cell. A point with * is interpolated, which is least sure for the lowest branches, and can make a real mode imaginary. On a superlattice under 10 Å across, a low mode with * can be off by half or more, as one was in our test of HfVGe.", "A negative frequency is an imaginary one.", "The remaining notes are on the crystal's structure and ground state.", "A measured crystal that otherwise matches it is reported with a distortion to a lower symmetry, which the calculated one lacks.", "r²SCAN+U can choose the wrong magnetic order, or give one to a crystal that really has none."], "caution": "Some of these results are doubtful; see the notes after them.", "values": {"has_imaginary_modes": true, "most_imaginary_frequency_cm-1": -160, "most_imaginary_at": "M", "highest_frequency_cm-1": 555, "optical_frequencies_at_gamma_cm-1": [92, 92, 102, 126, 147, 147, 174, 174, 217, 242, 242, 242, 276, 328, 332, 332, 355, 355, 441, 517, 547, 547, 555, 555], "frequencies_at_zone_boundary_cm-1": {"M": [-160, -50, 59, 70, 109, 109, 154, 154, 154, 191, 208, 208, 226, 226, 257, 308, 327, 327, 343, 343, 367, 367, 418, 418, 431, 504, 510], "A": [-139, -117, 66, 82, 93, 93, 148, 154, 154, 158, 158, 189, 276, 286, 286, 296, 319, 319, 336, 336, 367, 367, 419, 428, 430, 497, 516], "Z": [58, 58, 70, 70, 91, 126, 140, 141, 141, 169, 177, 177, 244, 244, 247, 325, 333, 333, 343, 354, 354, 427, 523, 548, 548, 555, 555], "X": [71, 79, 111, 125, 133, 141, 187, 194, 203, 218, 245, 251, 256, 269, 285, 313, 318, 338, 347, 391, 402, 410, 420, 477, 517, 532, 545], "R": [79, 79, 101, 121, 133, 137, 187, 189, 194, 206, 207, 271, 277, 285, 289, 315, 334, 336, 344, 364, 404, 417, 430, 466, 526, 533, 544]}, "dispersion_cm-1": {"(ζ, 0, 0)": {"ζ = 0": [0, 0, 0, 92, 92, 102, 126, 147, 147, 174, 174, 217, 242, 242, 242, 276, 328, 332, 332, 355, 355, 441, 517, 547, 547, 555, 555], "ζ = 1/4*": [59, 72, 97, 99, 110, 142, 149, 176, 180, 194, 201, 212, 249, 263, 268, 276, 324, 342, 351, 371, 400, 428, 487, 501, 519, 540, 550], "ζ = 1/2": [71, 79, 111, 125, 133, 141, 187, 194, 203, 218, 245, 251, 256, 269, 285, 313, 318, 338, 347, 391, 402, 410, 420, 477, 517, 532, 545]}, "(ζ, ζ, 0)": {"ζ = 0": [0, 0, 0, 92, 92, 102, 126, 147, 147, 174, 174, 217, 242, 242, 242, 276, 328, 332, 332, 355, 355, 441, 517, 547, 547, 555, 555], "ζ = 1/4*": [66, 88, 93, 94, 119, 147, 171, 181, 192, 209, 210, 221, 245, 252, 265, 282, 308, 339, 356, 388, 398, 440, 442, 465, 504, 512, 516], "ζ = 1/2": [-160, -50, 59, 70, 109, 109, 154, 154, 154, 191, 208, 208, 226, 226, 257, 308, 327, 327, 343, 343, 367, 367, 418, 418, 431, 504, 510]}, "(0, 0, ζ)": {"ζ = 0": [0, 0, 0, 92, 92, 102, 126, 147, 147, 174, 174, 217, 242, 242, 242, 276, 328, 332, 332, 355, 355, 441, 517, 547, 547, 555, 555], "ζ = 1/4*": [33, 33, 59, 86, 86, 116, 133, 144, 144, 176, 176, 194, 242, 243, 243, 311, 326, 333, 333, 354, 354, 436, 521, 548, 548, 555, 555], "ζ = 1/2": [58, 58, 70, 70, 91, 126, 140, 141, 141, 169, 177, 177, 244, 244, 247, 325, 333, 333, 343, 354, 354, 427, 523, 548, 548, 555, 555]}}, "density_of_states": {"bin_width_cm-1": 40, "percent_of_modes": [0, 6, 10, 9, 10, 9, 10, 6, 11, 6, 6, 4, 6, 7], "percent_imaginary": 0.5}, "mean_frequency_cm-1": null, "zero_point_energy_meV_per_atom": null, "vibrational_entropy_J_per_K_mol_atoms": null, "isochoric_heat_capacity_J_per_K_mol_atoms": null}, "structure": {"cell": {"a": 3.933, "c": 7.602}, "sites": [["Ba", "1a", 0, 0, 0], ["Y", "1b", 0, 0, 0.5], ["Mn", "2h", 0.5, 0.5, 0.2679], ["O", "1c", 0.5, 0.5, 0], ["O", "4i", 0, 0.5, 0.3153]], "relaxed_in": "r²SCAN+U (U = 1.7 eV on Mn)", "starting_structure": "a calculated one from the Materials Project"}, "ground_state": {"method": "r²SCAN+U", "program": "our DFT code", "energy_above_hull_meV_per_atom": 0, "magnetic_order": "antiferromagnetic", "kind_of_order_is_decided_in_this_method": false}, "notes_on_the_results": {"notes": ["The imaginary modes weren't calculated again with more k-points, although too few can make one where the bands are steep.", "There are imaginary modes at 2 of the 6 wavevectors that were calculated. The lowest calculated mode is 160i cm⁻¹ at M. It has 57% of its kinetic energy on O and 43% on Mn. O moves furthest. So the crystal, as calculated, would distort at 0 K, unless zero-point motion prevents it. Heat can make such a structure stable, which harmonic phonons can't show.", "The sums over the modes don't count as values, since they need every mode to be real. With every imaginary mode, which is 0.5% of all, taken as a real one of the same size, the sums over the zone give a mean frequency of 277 cm⁻¹, a zero-point energy of 51.5 meV per atom, and at 298 K an entropy of 23.9 and a heat capacity of 21.0 J/(K·mol of atoms).", "It's calculated as a metal, without LO–TO splitting, so if the real crystal has a gap, the top of each band of modes may be too low.", "The forces are those of its calculated antiferromagnetic order at 0 K.", "The remaining notes are on the crystal's structure and ground state.", "The Mn ions lie on a symmetry axis and, by a rough count from the net moment, may have their d level partly filled, and no run started from a Jahn–Teller distortion that alternates from ion to ion. So r²SCAN+U could have missed a gap that needs such a distortion, or an order of the orbitals or charges.", "The crystal comes out as a metal with its U, which suits insulators: a U favours moments, and an order of charges or orbitals that would open a gap can be missed."]}, "run_times": {"this_property": ["Our DFT code, r²SCAN+U single point (9 atoms, 512 k-points, spin-polarised): 20 s on 4 vCPUs (AMD EPYC).", "Our DFT code, r²SCAN+U single point, 30 runs (spin-polarised): from 27 s (9 atoms, 512 k-points) to 2.0 min (18 atoms, 256 k-points) on 16 vCPUs, summing to 33 min.", "phonopy, phonon spectrum and thermal properties from given force constants (9 atoms): 3 s on 4 vCPUs (AMD EPYC).", "phonopy, phonon density of states from given force constants (9 atoms): 3 s on 4 vCPUs (AMD EPYC).", "phonopy, phonon dispersion from given force constants (9 atoms): 2 s on 4 vCPUs (AMD EPYC).", "Together these used 8.9 vCPU-hours."]}}